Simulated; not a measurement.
{"formula": "OsB2", "space_group": "Pmmn", "property": "the bulk modulus, at the volume where the RPA's energy is least", "method": {"name": "the RPA on the bulk modulus, starting from the crystal as relaxed in r²SCAN", "program": "VASP 6.6.1; our DFT code", "by_quantity": ["bulk modulus: RPA"], "in_general": "Exact exchange plus correlation in the random-phase approximation (RPA), on r²SCAN's orbitals (usually PBEsol's with Na), at five volumes, without vibrations. The ground state's method gives the curve's shape. Against measurements listed by Goldzak et al. (2022) and Levämäki et al. (2014), it missed on average by 2% for seven simple insulators, 4% for ten nonmagnetic transition metals and 7% for five soft metals. r²SCAN missed by 3, 8 and 6%. VASP gives the exchange and correlation energies, or our DFT code for a soft metal, and the other repeats them only in a separate check. Our own scripts choose the cells, combine and extrapolate the runs, and fit the curve.", "caveats": ["The error is judged from the energies' scatter and their changes with the settings, and from the error of the volume, on which a modulus depends steeply. It leaves out the RPA's own error."]}, "notes": ["VASP calculated the energy by the RPA, with exact exchange, on r²SCAN's orbitals, at 7.49, 8.28, 9.15, 10.11 and 11.17 Å³ per atom. The cell's shape changes as it does under a slight pressure in r²SCAN. At each volume, r²SCAN relaxed the atoms.", "The error is judged from the energies' scatter and their changes with the settings, and from the error of the volume, on which a modulus depends steeply. It leaves out the RPA's own error. The calculations went as far as 72 k-points, with reduced cutoffs on the finest mesh."], "structure": {"origin_choice": 2, "cell": {"a": 2.876, "b": 4.683, "c": 4.075}, "sites": [["Os", "2a", 0.25, 0.25, 0.1561], ["B", "4e", 0.25, 0.0557, 0.6388]], "relaxed_in": "r²SCAN", "starting_structure": "a measured one from the Crystallography Open Database"}, "values": {"bulk_modulus_by_the_RPA_in_GPa": 317}, "notes_on_the_results": {"notes": ["Bulk modulus by the RPA: 317 ± 20 GPa, at zero pressure and without vibrations. That is at 9.12 Å³ per atom, where its energy is least.", "From the same cells r²SCAN gives 320 GPa, at its own 9.15 Å³ per atom. The two methods' own moduli differ by no more than the error, so this doesn't settle which is the larger.", "At those volumes the RPA's energy lies 407, 91, 0, 87 and 314 meV per atom above the lowest of them, and r²SCAN's figures are 423, 98, 0, 84 and 311.", "r²SCAN's curve is scaled and tilted to fit the RPA's energies, which scatter about it by 0.3 meV per atom. The symmetry is kept, so nothing here tests whether the crystal is stable."], "on_the_method": {"uncertainty_of_the_calculation": {"bulk modulus": "20 GPa"}}}, "run_times": {"this_calculation": ["Our DFT code, r²SCAN relaxation in a fixed cell, 8 runs (6 atoms, 1,584 k-points): from 5 s to 13 s (both of those: 3 steps) on 16 vCPUs, summing to 61 s."]}}